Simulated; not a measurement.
{"formula": "AgHf4S8", "space_group": "F-43m", "property": "Bader charges", "method": {"name": "r²SCAN, with Bader's analysis of the density", "program": "our DFT code", "known_error": "In our tests on over 100 crystals, our DFT code's and VASP's mean charges of an element differed by 0.01 e in the median, and by about 0.3 e at most, in perchlorates, where our DFT code's match a calculation with all the electrons."}, "notes": ["A Bader charge is not an oxidation state: in a salt it's usually smaller, and in an alloy it also counts how the atoms share the space.", "Our own script averages the atoms' charges, and gives any maximum of the density on a bond between two like atoms of a non-metal or metalloid to those atoms.", "Electrons between the atoms, as in an electride, count as an atom's unless the density has a maximum there.", "The values leave out spin–orbit coupling."], "structure": {"cell": {"a": 10.535}, "sites": [["Ag", "4a", 0, 0, 0], ["Hf", "16e", 0.3781, 0.3781, 0.3781], ["S", "16e", 0.1346, 0.1346, 0.1346], ["S", "16e", 0.6195, 0.6195, 0.6195]], "relaxed_in": "r²SCAN", "starting_structure": "a calculated one from the Alexandria database"}, "values": {"mean_charges_e": {"Ag": 0.5, "Hf": 2.2, "S": -1.16}, "mean_basin_volumes_Å3": {"Ag": 21.3, "Hf": 12.5, "S": 27.6}}, "ground_state": {"method": "r²SCAN", "program": "our DFT code", "energy_above_hull_meV_per_atom": 47, "magnetic_order": "none"}, "notes_on_the_results": {"notes": ["The remaining notes are on the crystal's structure and ground state.", "The ground state's Fermi level lies about 0.7 eV above a gap of about 1.0 eV, with 1 electron between them for every 13 atoms."]}, "run_times": {"this_property": ["Our DFT code, r²SCAN single point with Bader charges (13 atoms, 7×7×7 k-mesh): 29 s on 4 vCPUs (AMD EPYC)."]}}